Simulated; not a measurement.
{"step": "HCN* → CN* + H*", "covered_by": "Al*, 13 in the cell, or 14.3 a nm²", "face": "CoAl(110)", "about": "Part of a network of reactions for the thermal atomic layer deposition of CoAl on itself. The slab was cut from the crystal at rev-vdW-DF2's lattice (a = 2.839 Å), and is 6.2 Å thick, with its lowest 50% of atoms held and Al and Co outermost. It's the face that NiAl and RhAl have lowest in rev-vdW-DF2, and its surface energy is 5% above that of CoAl's own lowest, (210), at the middle of the film's range of chemical potentials. In rev-vdW-DF2's tests of this slab with Cl, CO and an adatom, a finer k-mesh than the energies' moved an energy of adsorption by up to 0.02 eV (0.8%), a wider cell (where the site was the same) by 0.006 eV (0.3%), and more held layers by 0.04 eV (1.9%), where the percentages are of those energies' mean size. The clean slab has no moment in rev-vdW-DF2, but r²SCAN+rVV10 has a magnetic state that is 41 meV an atom lower, which isn't used.", "method": "Plane-wave PAW DFT in our DFT code. rev-vdW-DF2 made the structures and vibrations, from starts that learned potentials proposed, and r²SCAN+rVV10, optB88-vdW and RPBE are single points on those structures. optB88-vdW is close kin to rev-vdW-DF2, so their agreement shows little. RPBE has no dispersion, so it binds large fragments too weakly, to the slab and to each other. A star marks what is adsorbed. Energies are electronic, with no zero-point energy unless they say so. PET-MAD ran with D3 dispersion. The slab is Al32Co32, with its lowest 32 atoms held, in a cell of 0.91 nm² by 27.5 Å, with a dipole correction. Its k-mesh is 2×2 shifted for structures and 3×3 shifted for energies, which are extrapolated from a Gaussian smearing of 0.2 eV. Each energy had a search for lower electronic states. rev-vdW-DF2's also tested for a magnet, and the other methods have spin only where it found one. In a bond or a structure the slab's atoms are marked (s) and the layer's (l), and z is from the slab's highest atom under the layer alone. Atoms count as bonded within 1.22 times the sum of their covalent radii plus 0.1 Å, and hollows of different stacking aren't told apart. Wavenumbers are with the slab held still, so by the reduced mass the stretch of a bond to one of its atoms is too low, by up to about half where that atom is much the lighter. The layer is held still too, so the stretch of a heavy atom's bond to one of its light atoms can be several times too low. The layer serves as the surface. Its atoms stay near their places in the lowest arrangement found in which all touch the slab, and none of the slab's moves by over about 1.8 Å. Each energy is taken against that layer alone. Whatever the equation names is added to the whole layer. Whether such a layer would form, or last at a process's temperature, isn't tested here. Each reactant and product is at its lowest found, in a cell of its own with the whole layer.", "the_layer_alone_in_rev-vdW-DF2": {"copies_by_their_bonds": {"Al to 2 Al and 2 Co": 8, "Al to 2 Al": 3, "no bond to the slab": 2}, "contacts_of_bonding_length_between_copies": {"Al–Al": 30}}, "search": "The learned potential PET-MAD began 18 scans and 40 guesses with the bonds half made, and refined the lowest. DFT tried 3 of its lowest paths, and a lower one may exist. Moves between sites are taken to be faster than the step.", "known_errors": ["Against 15 barriers of small molecules on Ru, Rh, Ir and NiAl, derived from measurements (three are those of functionals that match molecular beams, one of them RPBE), the mean absolute error was 0.41 eV (46% of the mean size) in rev-vdW-DF2, 0.50 (55%) in r²SCAN+rVV10, 0.35 (39%) in optB88-vdW and 0.16 (18%) in RPBE. On average rev-vdW-DF2 put the 7 from the gas 0.56 eV (77%) too low, the 5 splittings on the surface 0.29 eV (31%) too low and the 3 recombinations 0.28 eV (22%) too high. In rev-vdW-DF2, 29 differences between them of over 0.2 eV (0.87 on average) were 58% off, and 86% had the right sign. So rev-vdW-DF2 missed our pass mark (0.2 eV and 25%, with differences under 50% off and 85% right in sign). RPBE met it. Trends between faces are barely tested. No measured case had a halogen, a precursor or a large ligand, or was on Mo or a silicide.", "That check is of clean faces. Among spectators only two values were checked, water's binding among O on Ru and CO's barrier to burning among O on Rh (with 0.44 of a layer, against the measured 0.5), and the mean absolute error was 0.18 eV (20% of the mean size) in rev-vdW-DF2, 0.33 (37%) in r²SCAN+rVV10, 0.18 (21%) in optB88-vdW and 0.27 (30%) in RPBE. These are too few for a pass.", "A lower arrangement may exist. A fragment that is no step's reactant has seldom had such a start.", "Of 161 random states and tops on covered faces, a search twice as long from another seed found one lower by over 0.1 eV for 29 (18%), by 1.12 eV at most, and only a higher one for 25. It found one for 1 of the 2 that had none.", "In 14 random cases with no spin in the narrower cells, VASP's r²SCAN+rVV10 gave the saddles' heights over their two ends within 0.008 eV of this program's on average (1.0% of their mean size), and 0.04 eV at worst."], "outcome": "The top is a saddle that was converged on DFT's forces, with a negative curvature along its mode. DFT relaxations from its two sides gave the structures before and after it. Those could stop at 0.05 eV/Å, so either may be a shelf and no true minimum.", "top_above_the_reactants_eV": {"covered": {"rev-vdW-DF2": 1.49, "r²SCAN+rVV10": 1.39, "optB88-vdW": 1.53, "RPBE": 1.3, "range": "0.23 eV, 16% of their mean size (0.14 eV without RPBE)"}, "clean": {"rev-vdW-DF2": 0.97, "r²SCAN+rVV10": 1.04, "optB88-vdW": 1.01, "RPBE": 0.88}}, "top_above_the_free_molecule_eV": {"covered": {"rev-vdW-DF2": -0.22, "r²SCAN+rVV10": -0.27, "optB88-vdW": -0.26, "RPBE": 0.31, "range": "0.58 eV, 219% of their mean size (0.05 eV without RPBE)", "signs": "differ, but only by RPBE's"}, "clean": {"rev-vdW-DF2": -1.32, "r²SCAN+rVV10": -1.63, "optB88-vdW": -1.16, "RPBE": -0.59}}, "top_above_the_products_eV": {"covered": {"rev-vdW-DF2": 1.46, "r²SCAN+rVV10": 1.49, "optB88-vdW": 1.57, "RPBE": 1.75, "range": "0.29 eV, 19% of their mean size (0.11 eV without RPBE)"}, "clean": {"rev-vdW-DF2": 1.0, "r²SCAN+rVV10": 1.07, "optB88-vdW": 1.03, "RPBE": 0.99}}, "reaction_energy_eV": {"covered": {"rev-vdW-DF2": 0.02, "r²SCAN+rVV10": -0.09, "optB88-vdW": -0.04, "RPBE": -0.45, "range": "0.47 eV, 313% of their mean size (0.11 eV without RPBE)", "signs": "too near zero to tell"}, "clean": {"rev-vdW-DF2": -0.03, "r²SCAN+rVV10": -0.03, "optB88-vdW": -0.02, "RPBE": -0.11}}, "rise_of_the_top_from_the_clean_face_eV": {"rev-vdW-DF2": 1.1, "r²SCAN+rVV10": 1.35, "optB88-vdW": 0.91, "RPBE": 0.9, "range": "0.45 eV, 42% of their mean size (0.44 eV without RPBE)", "signs": "agree"}, "rates": {"about": "By transition-state theory, at kT/h over the highest in free energy of the top and the two sides, with no tunnelling, diffusion or count of equivalent paths. Where two fragments meet, a constant is per site, and is to be multiplied by both coverages. The adsorbate's atoms vibrate harmonically on a rigid slab, with imaginary modes and those under 50 cm⁻¹ raised to that, which understates the entropy of what is loosely bound. They leave out the layer's own vibrations and the entropy of its arrangements.", "°C": [200, 300, 400], "forward": {"rev-vdW-DF2_zero_point_change_to_the_top_eV": -0.18, "rev-vdW-DF2_prefactor_over_the_top_at_300_°C_per_s": "4.1e+13", "log10_rate_constant_per_s": {"rev-vdW-DF2": [-0.5, 2.1, 3.9], "r²SCAN+rVV10": [0.5, 2.9, 4.6], "optB88-vdW": [-1.0, 1.7, 3.5], "RPBE": [1.6, 3.8, 5.3], "range": [2.6, 2.1, 1.8], "range_without_RPBE": [1.5, 1.2, 1.1]}}, "backward": {"rev-vdW-DF2_zero_point_change_to_the_top_eV": -0.05, "rev-vdW-DF2_prefactor_over_the_top_at_300_°C_per_s": "3.2e+12", "log10_rate_constant_per_s": {"rev-vdW-DF2": [-2.6, 0.1, 1.9], "r²SCAN+rVV10": [-2.8, -0.1, 1.8], "optB88-vdW": [-3.7, -0.9, 1.1], "RPBE": [-5.6, -2.4, -0.2], "range": [3.0, 2.5, 2.1], "range_without_RPBE": [1.1, 1.0, 0.8]}}, "from_the_gas": {"about": "Of an ideal gas that is trapped at every collision, and then either leaves or takes this step, on 15 sites a nm².", "collisions_per_site_and_s_at_10_Pa": [16000.0, 14000.0, 13000.0], "log10_chance_per_collision": {"rev-vdW-DF2": [-0.3, -0.6, -0.9], "r²SCAN+rVV10": [-0.1, -0.3, -0.6], "optB88-vdW": [-0.1, -0.4, -0.7], "RPBE": [-5.6, -5.1, -4.8], "range": [5.5, 4.8, 4.2], "range_without_RPBE": [0.2, 0.3, 0.3]}}}, "in_rev-vdW-DF2": {"apart": {"HCN*": "C to 2 Al; N to 3 Al", "CN*": "C to 2 Al; N to 1 Al", "H*": "H to 1 Al"}, "along_the_path": {"before": {"eV_against_the_top_on_the_structures_mesh": -0.61, "parting_C1–H2_Å": 1.11, "bonded": "C to 1 Al; N to 1 Al"}, "top": {"eV_against_the_top_on_the_structures_mesh": 0.0, "parting_C1–H2_Å": 1.52, "bonded": "C to 2 Al; H to 1 Al; N to 1 Al"}, "after": {"eV_against_the_top_on_the_structures_mesh": -0.54, "parting_C1–H2_Å": 3.38, "bonded": "C to 2 Al; H to 2 Al; N to 1 Al"}}, "at_the_top": {"bonds_to_the_slab_Å": {"C1–Al(l)": [2.0, 2.3], "H2–Al(l)": [1.81], "N3–Al(l)": [1.97]}, "own_bonds_Å": {"C1–N3": 1.22}, "bader_charge_e": "not given, as its basins were doubtful", "work_function_eV": {"the_layer_alone": 4.09, "with_it": 4.46}, "wavenumbers_cm-1": "749i 134 230 325 380 445 619 1119 1742", "structure_Å": "C1 0.00 0.00 3.67; H2 0.55 1.41 3.54; N3 0.38 -0.74 4.57; Al(l) 0.12 -2.28 3.37; Al(l) -0.87 0.07 1.87; Al(l) 1.00 2.26 2.00"}}, "run_times": ["a search for a fragment's layers with the learned potential PET-MAD (84 atoms): 1,540 s on 16 vCPUs (AMD EPYC).", "anneals by molecular dynamics, and relaxations with a learned potential, and not DFT (77 atoms): 107 s on one shared H100.", "relaxations with a learned potential, and not DFT (77 atoms): 1 s on one shared H100.", "rev-vdW-DF2 relaxation of a slab in our DFT code, 5 runs (77 atoms): 39 to 51 s each on 16 vCPUs (AMD EPYC).", "rev-vdW-DF2 single point on a slab in our DFT code, with a search for lower electronic states, 4 runs (77 to 80 atoms): 37 to 768 s each on 16 vCPUs (AMD EPYC, Intel Xeon).", "a search for a fragment's poses with the learned potential PET-MAD (80 atoms): 243 s on 16 vCPUs (Intel Xeon).", "a search for a step's saddles with the learned potential PET-MAD (80 atoms): 460 s on 16 vCPUs (AMD EPYC).", "rev-vdW-DF2 search for a saddle and its ends in our DFT code, with the learned potential PET-MAD choosing the steps (80 atoms): 1,229 s on 16 vCPUs (Intel Xeon).", "r²SCAN+rVV10 single point on a slab in our DFT code, with a search for lower electronic states, 2 runs (77 to 80 atoms): 109 to 196 s each on 16 vCPUs (AMD EPYC, Intel Xeon).", "optB88-vdW single point on a slab in our DFT code, with a search for lower electronic states, 2 runs (77 to 80 atoms): 34 to 100 s each on 16 vCPUs (AMD EPYC, Intel Xeon).", "RPBE single point on a slab in our DFT code, with a search for lower electronic states, 2 runs (77 to 80 atoms): 24 to 25 s each on 16 vCPUs (AMD EPYC).", "rev-vdW-DF2 force constants of an adsorbate by finite differences in our DFT code (80 atoms): 411 s on 16 vCPUs (Intel Xeon)."]}